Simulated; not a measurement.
{"formula": "SrLaCuSe2S", "space_group": "Cmcm", "property": "refractive index and optical absorption", "method": {"name": "r²SCAN+rVV10 by independent particles, moved to HSE06's gap, without excitons, local fields, phonons or spin–orbit coupling", "program": "dft", "known_error": "In our tests on 54 crystals with direct gaps over 1.2 eV, it missed the refractive index measured below the gap by 3% on average, while Abbe numbers were about a quarter too high, and absorption near the edge was often only half the measured."}, "notes": ["r²SCAN+rVV10 misplaces the f levels of La, so the transitions from or to them are unreliable.", "The onsets share the error of HSE06's gap. In our tests on 80 compounds of Cu or Ag, HSE06 missed the measured gap by 0.35 eV on average, and was usually too narrow.", "Coordinates of k are in the reciprocal axes of the conventional cell.", "The remaining notes are on the crystal's structure and ground state.", "r²SCAN+rVV10 puts Cu's and Ag's filled d levels too high, so such a compound's gap is typically 0.6 to 1.1 eV too narrow, and can close."], "values": {"refractive_index_at_long_wavelengths": 2.54, "electronic_permittivity": 6.43, "refractive_index_at_589_nm": 2.74, "refractive_index_at_589_nm_by_polarisation": {"along a": 2.75, "along b": 2.71, "along c": 2.75}, "birefringence_at_long_wavelengths": 0.061, "birefringence_at_589_nm": 0.049, "abbe_number": null, "onset_of_direct_absorption_at_1_per_μm_eV": 2.58, "onset_above_band_gap_eV": 0.59, "onset_of_direct_absorption_at_10_per_μm_eV": 3.51, "direct_absorption_at_589_nm_per_μm": 0, "efficiency_of_an_ideal_solar_cell_0.5_μm_thick_by_direct_absorption_percent": 8.3}, "structure": {"cell": {"a": 4.136, "b": 13.277, "c": 10.838}, "sites": [["Sr", "4c", 0, 0.2622, 0.25], ["La", "4a", 0, 0, 0], ["Cu", "4c", 0, 0.5279, 0.25], ["Se", "8f", 0, 0.3523, 0.5773], ["S", "4c", 0, 0.9292, 0.25]], "relaxed_in": "r²SCAN+rVV10", "starting_structure": "a calculated one from the Open Quantum Materials Database"}, "ground_state": {"method": "r²SCAN+rVV10", "program": "dft", "energy_above_hull_meV_per_atom": 30, "magnetic_order": "none"}, "notes_on_the_results": {"notes": ["Every transition is moved up by 0.63 eV, which makes the least direct gap 2.36 eV, as in HSE06. The band gap in HSE06 is 1.98 eV, and without phonons nothing is absorbed between the two.", "The transition across r²SCAN+rVV10's least direct gap, at the zone-boundary point k = (0, 1, 0), is forbidden or nearly so: its Kane energy 2|p|²/m is under 0.01 eV. The first transition at that point whose mean Kane energy is 1 eV or more lies 1.08 eV higher.", "Some polarisation reaches 1 per μm at 2.55 eV, and at 2.78 eV all of them do, a spread of 0.24 eV. By axis, it is first reached at 2.78 eV along a, 2.55 eV along b and 2.69 eV along c.", "Up to 9 eV, the mean ε₂, smoothed, has peaks of 8.6 at 4.1 eV and 8.2 at 6.8 eV.", "The mean index rises by 0.2395 from 656 to 486 nm, for an Abbe number of 7.3, which doesn't count, since the crystal absorbs at or near those wavelengths.", "Sunlight (AM1.5G) offers 15.0 mA/cm² above the band gap of 1.98 eV, of which a film 500 nm thick on a mirror, with no reflection at its front, absorbs 5.4 by direct transitions. With only the radiative loss of a perfect absorber with that gap, a film's efficiency would be 8.3%. With so indirect a gap a real film also absorbs with a phonon's help, as silicon does, and could be far more efficient."]}, "run_times": {"this_property": ["HSE06 single point with band energies (12 atoms, 81 k-points, bands at 5 k-points): 48 s on 16 vCPUs (AMD EPYC).", "r²SCAN+rVV10 single point with independent-particle optics, 2 runs (12 atoms, 81 k-points): 35 s (1 k-point for the optics, 56 empty bands) and 10 min (89 empty bands) on 4 vCPUs (AMD EPYC).", "Together these used 56 vCPU-minutes."]}}